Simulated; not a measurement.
{"step": "ZrCp2Cl2* + AlH3* → ZrCp2Cl* + AlH3Cl*", "abbreviations": {"Cp": "cyclopentadienyl, C5H5"}, "face": "D0₂₃-ZrAl₃(110)", "about": "Part of a network of reactions for the thermal atomic layer deposition of ZrAl3 on itself. The slab was cut from the crystal at rev-vdW-DF2's lattice (a = 4.007, c = 17.296 Å), and is 8.6 Å thick, with its lowest 57% of atoms held and Al outermost. In rev-vdW-DF2 it had the lowest surface energy of 26 endings of 5 low-index faces that aren't polar, each in its smallest cell, at chemical potentials midway between those of the film's equilibria with its two neighbouring solids. In rev-vdW-DF2's tests of this slab with Cl, CO and an adatom, a finer k-mesh than the energies' moved an energy of adsorption by up to 0.03 eV (1.9%), a wider cell (where the site was the same) by 0.01 eV (0.7%), and more held layers by 0.05 eV (3.6%), where the percentages are of those energies' mean size. The film is taken to be this form of the crystal, though it may grow in another, or be amorphous.", "method": "Plane-wave PAW DFT in our DFT code. rev-vdW-DF2 made the structures and vibrations, from starts that learned potentials proposed, and r²SCAN+rVV10, optB88-vdW and RPBE are single points on those structures. optB88-vdW is close kin to rev-vdW-DF2, so their agreement shows little, and RPBE has no dispersion, so it binds large fragments too weakly. A star marks what is adsorbed. Each fragment is alone in its cell on a clean face, where a film that grows is crowded and rough. Energies are electronic, with no zero-point energy unless they say so. The slab is Al110Zr30, with its lowest 80 atoms held, in a cell of 2.45 nm² by 27.5 Å, with a dipole correction. Its k-mesh is 2×2 shifted for structures and 2×2 shifted for energies, which are extrapolated from a Gaussian smearing of 0.2 eV. Each energy had a search for lower electronic states. rev-vdW-DF2's also tested for a magnet, and the other methods have spin only where it found one. Wavenumbers are with the slab held still, so by the reduced mass the stretch of a bond to one of its atoms is too low, by up to about half where that atom is much the lighter. Reactants and products are each at their lowest found, and apart, from runs that aren't among those timed here. For a metal complex that any cycle doses, a whole silane, H2, O2, O3 and N2O, that is only among the forms in which it lands from the gas. Atoms count as bonded within 1.22 times the sum of their covalent radii plus 0.1 Å, and hollows of different stacking aren't told apart.", "search": "The learned potential PET-MAD began 18 scans and 40 guesses with the bonds half made, and refined the lowest, which it also tried at 24 other places. Another learned potential climbed from 32 copies of the lowest tops. DFT tried 3 of the lowest paths, and a lower one may exist. Moves between sites and conformers are taken to be faster than the step. One calculator jumped between all these structures, which is the likely cause of any warning on its trajectory's energy.", "known_errors": ["Against 15 barriers of small molecules on Ru, Rh, Ir and NiAl, derived from measurements (three are those of functionals that match molecular beams, one of them RPBE), the mean absolute error was 0.41 eV (46% of the mean size) in rev-vdW-DF2, 0.50 (55%) in r²SCAN+rVV10, 0.35 (39%) in optB88-vdW and 0.16 (18%) in RPBE. On average rev-vdW-DF2 put the 7 from the gas 0.56 eV (77%) too low, the 5 splittings on the surface 0.29 eV (31%) too low and the 3 recombinations 0.28 eV (22%) too high. In rev-vdW-DF2, 29 differences between them of over 0.2 eV (0.87 on average) were 58% off, and 86% had the right sign. So rev-vdW-DF2 missed our pass mark (0.2 eV and 25%, with differences under 50% off and 85% right in sign). RPBE met it. Trends between faces are barely tested. No measured case had a halogen, a precursor or a large ligand, or was on Mo or a silicide.", "In all 26 whole reactions that were checked against tabulated enthalpies (of metal halides, carbonyls and RuO₄), all four methods put the way from the gaseous precursor to the film too far uphill, by a mean 1.6 to 1.9 eV a molecule (47% to 57% of the mean size). Their spread doesn't show this error, and how it's shared among the steps is unknown.", "A random 162 steps were searched again on PET-MAD alone, about three times as hard and from another seed. In rev-vdW-DF2 its top was over 0.1 eV lower (about 14% of a typical barrier) in 24, and that much higher in 11. Only 10 of the lower ones were converged saddles that lead to the products, and those were at most 0.5 eV lower.", "As a test of the program alone, VASP made r²SCAN+rVV10 single points on the same structures for 1099 steps of smaller fragments without spin. Its barriers differed from our DFT code's by a mean 0.004 eV (0.6% of their mean size), and by at most 0.03."], "outcome": "The top is a saddle that was converged on DFT's forces, with a negative curvature along its mode. DFT relaxations from its two sides gave the structures before and after it. Those could stop at 0.05 eV/Å, so either may be a shelf and no true minimum.", "top_above_the_reactants_eV": {"rev-vdW-DF2": 0.56, "r²SCAN+rVV10": 0.6, "optB88-vdW": 0.63, "RPBE": 1.09, "range": "0.53 eV, 74% of their mean size (0.07 eV without RPBE)"}, "reaction_energy_eV": {"rev-vdW-DF2": -0.2, "r²SCAN+rVV10": -0.14, "optB88-vdW": -0.14, "RPBE": 0.07, "range": "0.27 eV, 196% of their mean size (0.06 eV without RPBE)", "signs": "differ, but only by RPBE's"}, "rates": {"about": "By transition-state theory, at kT/h over the highest in free energy of the top and the two sides, with no tunnelling, diffusion or count of equivalent paths. Where two fragments meet, a constant is per site, and is to be multiplied by both coverages. The adsorbate's atoms vibrate harmonically on a rigid slab, with imaginary modes and those under 50 cm⁻¹ raised to that, which understates the entropy of what is loosely bound.", "°C": [200, 300, 400], "forward": {"rev-vdW-DF2_zero_point_change_to_the_top_eV": -0.03, "rev-vdW-DF2_prefactor_over_the_top_at_300_°C_per_s": "3.4e+11", "log10_rate_constant_per_s": {"rev-vdW-DF2": [5.9, 6.9, 7.6], "r²SCAN+rVV10": [5.5, 6.5, 7.3], "optB88-vdW": [5.2, 6.3, 7.1], "RPBE": [0.3, 2.2, 3.6], "range": [5.6, 4.7, 4.0], "range_without_RPBE": [0.7, 0.6, 0.5]}}, "backward": {"rev-vdW-DF2_zero_point_change_to_the_top_eV": -0.01, "rev-vdW-DF2_prefactor_over_the_top_at_300_°C_per_s": "1.0e+12", "log10_rate_constant_per_s": {"rev-vdW-DF2": [4.0, 5.4, 6.4], "r²SCAN+rVV10": [4.3, 5.6, 6.6], "optB88-vdW": [3.9, 5.3, 6.3], "RPBE": [1.3, 3.2, 4.5], "range": [3.0, 2.4, 2.1], "range_without_RPBE": [0.4, 0.3, 0.3]}}}, "in_rev-vdW-DF2": {"apart": {"ZrCp2Cl2*": "Cl to 1 Al (×2)", "AlH3*": "Al to 2 Al and 1 Zr; H to 1 Al (×2)", "AlH3Cl*": "Al to 4 Al and 1 Zr; Cl to 1 Al; H to 1 Al (×3)", "ZrCp2Cl*": "Zr to 1 Al; Cl to 1 Al"}, "along_the_path": {"before": {"eV_against_the_top_on_the_structures_mesh": -0.46, "parting_Zr1–Cl22_Å": 2.63, "forming_Cl22–Al24_Å": 3.68, "bonded": "Cl to 1 Al (×2); Al to 2 Al and 1 Zr; H to 1 Al (×2)"}, "top": {"eV_against_the_top_on_the_structures_mesh": 0.0, "parting_Zr1–Cl22_Å": 3.13, "forming_Cl22–Al24_Å": 2.72, "bonded": "Cl to 1 Al (×2); Al to 4 Al and 1 Zr; H to 1 Al (×3)"}, "after": {"eV_against_the_top_on_the_structures_mesh": -0.18, "parting_Zr1–Cl22_Å": 4.05, "forming_Cl22–Al24_Å": 2.32, "bonded": "Zr to 1 Al; Cl to 1 Al (×2); Al to 4 Al and 1 Zr; H to 1 Al (×3)"}}, "at_the_top": {"bonds_to_the_slab_Å": {"Cl22–Al(s)": [2.37], "Cl23–Al(s)": [2.35], "Al24–Al(s)": [2.67, 2.76, 2.8, 3.08], "Al24–Zr(s)": [2.8], "H25–Al(s)": [1.83], "H26–Al(s)": [1.91], "H27–Al(s)": [1.8]}, "own_bonds_Å": {"Zr1–C2": 2.54, "Zr1–C4": 2.55, "C2–C4": 1.42, "Zr1–C6": 2.55, "C4–C6": 1.42, "Zr1–C8": 2.49, "C6–C8": 1.42, "Zr1–C10": 2.5, "C2–C10": 1.41, "C8–C10": 1.43, "Zr1–C12": 2.5, "Zr1–C14": 2.54, "C12–C14": 1.42, "Zr1–C16": 2.56, "C14–C16": 1.42, "Zr1–C18": 2.54, "C16–C18": 1.42, "Zr1–C20": 2.52, "C12–C20": 1.42, "C18–C20": 1.42, "Zr1–Cl22": 3.13, "Zr1–Cl23": 2.62, "Cl22–Al24": 2.72, "Al24–H25": 1.8, "Al24–H26": 1.77, "Al24–H27": 1.77}, "bader_charge_e": -1.85, "bader_charges_e": {"Zr1": 1.8, "C2": -0.12, "C4": -0.17, "C6": -0.14, "C8": -0.16, "C10": -0.14, "C12": -0.15, "C14": -0.15, "C16": -0.15, "C18": -0.14, "C20": -0.13, "Cl22": -0.86, "Cl23": -0.81, "Al24": 1.34}, "work_function_eV": {"clean": 4.21, "with_it": 3.6}, "d_band_centre_of_the_bonded_atoms_when_clean_eV": 1.24, "largest_move_of_a_slab_atom_Å": 0.21, "wavenumbers_cm-1": "105i 34 39 48 60 73 82 85 128 141 156 162 183 201 204 215 222 253 256 259 270 292 319 324 544 585 592 593 596 623 688 710 789 796 797 802 815 821 828 828 829 833 858 887 892 898 905 1004 1005 1008 1012 1048 1051 1059 1061 1108 1125 1126 1151 1194 1204 1244 1246 1356 1356 1365 1367 1420 1422 1429 1430 3090 3097 3107 3111 3139 3142 3151 3156 3166 3169", "structure_Å": "Zr1 0.00 0.00 2.92; C2 2.00 -1.22 3.91; H3 1.94 -2.29 4.06; C4 2.48 -0.56 2.75; H5 2.87 -1.05 1.85; C6 2.40 0.84 2.98; H7 2.73 1.62 2.30; C8 1.82 1.05 4.25; H9 1.62 2.02 4.71; C10 1.59 -0.23 4.84; H11 1.21 -0.42 5.84; C12 -1.82 -0.70 4.48; H13 -1.73 -1.68 4.95; C14 -2.49 -0.41 3.26; H15 -3.00 -1.14 2.64; C16 -2.36 0.97 3.01; H17 -2.75 1.50 2.14; C18 -1.63 1.55 4.09; H19 -1.39 2.60 4.19; C20 -1.31 0.52 5.00; H21 -0.80 0.66 5.95; Cl22 0.24 3.01 2.08; Cl23 -0.29 -2.56 2.44; Al24 -0.36 5.51 1.19; H25 1.31 5.86 1.75; H26 -1.97 4.89 1.58; H27 -0.67 7.19 1.68; Al(s) -0.10 2.81 -0.26; Al(s) -0.04 -2.39 0.10; Zr(s) -0.18 5.44 -1.60; Al(s) -0.38 7.94 0.07; Al(s) 2.04 6.38 0.16; Al(s) -2.54 4.37 -0.16"}}, "notes": ["ZrCp2Cl2* is taken as it lands from the gas, with no full bond from its Zr to the slab. A form with one may be much lower, and may be the one in which it lands on another face.", "Whatever has over nine atoms other than H is in a wider cell than the rest. Each energy is taken against its own cell's clean slab."], "run_times": ["a search for a fragment's poses with the learned potential PET-MAD (163 atoms): 2,046 s on 16 vCPUs (AMD EPYC).", "a search for a step's saddles with the learned potential PET-MAD (167 atoms): 3,362 s on 16 vCPUs (AMD EPYC).", "rev-vdW-DF2 search for a saddle and its ends in our DFT code, with the learned potential PET-MAD choosing the steps, 2 runs (167 atoms): 3,323 to 7,825 s each on 16 vCPUs (Intel Xeon).", "rev-vdW-DF2 relaxation of a slab in our DFT code (140 atoms): 65 s on 16 vCPUs (AMD EPYC).", "rev-vdW-DF2 single point on a slab in our DFT code, with a search for lower electronic states, 3 runs (140 to 167 atoms): 54 to 677 s each on 16 vCPUs (AMD EPYC, Intel Xeon).", "r²SCAN+rVV10 single point on a slab in our DFT code, with a search for lower electronic states, 2 runs (140 to 167 atoms): 171 to 318 s each on 16 vCPUs (AMD EPYC, Intel Xeon).", "optB88-vdW single point on a slab in our DFT code, with a search for lower electronic states, 2 runs (140 to 167 atoms): 87 to 177 s each on 16 vCPUs (Intel Xeon).", "RPBE single point on a slab in our DFT code, with a search for lower electronic states, 2 runs (140 to 167 atoms): 33 to 46 s each on 16 vCPUs (AMD EPYC).", "searches for saddles and their ends with a learned potential, and not DFT (167 atoms): 32 s on one shared H100.", "rev-vdW-DF2 force constants of an adsorbate by finite differences in our DFT code, 3 runs (167 atoms): 1,774 to 6,339 s each on 16 vCPUs (AMD EPYC, Intel Xeon).", "a run of our DFT code that needed more memory, 2 runs (167 atoms): 519 to 5,507 s each on 16 vCPUs (Intel Xeon).", "rev-vdW-DF2 force constants of an adsorbate by finite differences in our DFT code, 2 runs (167 atoms): 1,067 to 1,700 s each on 32 vCPUs (Intel Xeon)."]}